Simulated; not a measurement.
{"formula": "PdF4", "space_group": "P2_12_12_1", "property": "spin–orbit splittings at the band edges", "method": {"name": "r²SCAN with spin–orbit coupling", "program": "dft", "known_error": "In our tests on 11 semiconductors with no atom heavier than tellurium, r²SCAN's split-off energies were typically 5% under the measured ones (in Carrier and Wei, arXiv:cond-mat/0403409), while its gaps are usually too narrow, and its spin splittings have had only one test against measurement (Sakano et al., arXiv:1205.3005)."}, "notes": ["The bands, and so the gap, were made self-consistent with spin–orbit coupling, with no atom moved.", "Coordinates of k are in the reciprocal axes of the conventional cell."], "caution": "Some of these results are doubtful; see the notes after them.", "structure": {"cell": {"a": 4.908, "b": 5.461, "c": 9.118}, "sites": [["Pd", "4a", 0.1587, 0.1314, 0.121], ["F", "4a", 0.031, 0.8717, 0.7352], ["F", "4a", 0.0158, 0.8425, 0.2219], ["F", "4a", 0.1822, 0.0839, 0.4911], ["F", "4a", 0.1811, 0.608, 0.5068]], "relaxed_in": "r²SCAN", "starting_structure": "a calculated one from the Open Quantum Materials Database"}, "values": {"r²SCAN_gap_without_the_coupling_eV": 1.06, "r²SCAN_gap_with_the_coupling_eV": 1.05, "valence_top_at": "near k = (0, 0, 0.08)", "conduction_bottom_at": "Γ", "valence_spin_splitting_meV": 8, "valence_spin_splitting_coefficient_α_eV_Å": 0.07, "conduction_spin_splitting_meV": 0, "conduction_spin_splitting_coefficient_α_eV_Å": "under 0.05"}, "ground_state": {"method": "r²SCAN", "program": "dft", "energy_above_hull_meV_per_atom": 47, "magnetic_order": "none"}, "notes_on_the_results": {"notes": ["r²SCAN's gap with the coupling, 1.05 eV, is well under HSE06's with spin–orbit coupling, 2.76, which can make the spin splittings many times too large.", "Without the coupling, neither edge is a threefold level that lies clear of the other bands, so no split-off energy is given.", "Spins at the valence edge: the band's two branches lie 8.2 meV apart. The edge lies 0.057 Å⁻¹ from Γ, where time reversal makes them meet, and 2.0 meV higher than the band there. Near Γ they part by 2αk, with a linear coefficient α of 0.07 eV Å along [0 0 1] and next to nothing across it. The spins keep mostly to one axis, along [0 0 1]. Their component along it makes up 93% of their squared length, with each direction of k weighted by its splitting squared. Rashba's pattern makes up 0% of the spins' squared length, with the same weights.", "Spins at the conduction edge: the band's two branches lie within 1 meV of each other. Near Γ they have no splitting that is linear in k, or one with a coefficient under 0.05 eV Å. The fit gives about 0.024, which is too small to be resolved here.", "The remaining notes are on the crystal's structure and ground state.", "The crystal lies 47 meV per atom above another structure of this formula, one from the Materials Project in space group I4_1md.", "In our tests on compounds of Rh, Ir, Pd, Pt or Au with oxygen or a halogen, so narrow a gap in r²SCAN was typically 45 to 65% narrower than HSE06's, which may itself be too wide."]}, "run_times": {"this_property": ["r²SCAN+SOC single point with band energies (20 atoms, 36 k-points, with a search for the band edges over many further k-points): 55 s on 16 vCPUs (Intel Xeon)."]}}